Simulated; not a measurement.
{"formula": "GaNbVO6", "space_group": "P4_2nm", "property": "refractive index and optical absorption", "method": {"name": "r²SCAN+U by independent particles, moved to HSE06's gap, without excitons, local fields, phonons or spin–orbit coupling", "program": "dft", "known_error": "We have no test on magnets, and in our tests on 54 other crystals with direct gaps over 1.2 eV, it missed the refractive index measured below the gap by 3% on average."}, "notes": ["The onsets share the error of HSE06's gap. In our tests on seven magnetic oxides of Ti or V, HSE06's gap was 0.9 to 2.2 eV wider than the measured one.", "The remaining notes are on the crystal's structure and ground state.", "r²SCAN+U can choose the wrong magnetic order, or give one to a crystal that really has none.", "A U can give moments to a compound with one d electron that really has none, as it does the metal SrVO₃, and VO₂, whose ions really pair."], "caution": "Some of these results are doubtful; see the notes after them.", "structure": {"cell": {"a": 4.574, "c": 9.017}, "sites": [["Ga", "2a", 0, 0, 0], ["Nb", "2a", 0, 0, 0.3384], ["V", "2a", 0, 0, 0.6692], ["O", "4c", 0.194, 0.194, 0.8304], ["O", "4c", 0.1981, 0.1981, 0.4992], ["O", "4c", 0.2065, 0.2065, 0.1662]], "relaxed_in": "r²SCAN+U (U = 1 eV on V)", "starting_structure": "a calculated one from the Alexandria database"}, "values": {"refractive_index_at_long_wavelengths": 2.32, "electronic_permittivity": 5.39, "refractive_index_at_589_nm": 2.42, "refractive_index_at_589_nm_by_polarisation": {"across c": 2.4, "along c": 2.45}, "birefringence_at_long_wavelengths": 0.047, "birefringence_at_589_nm": 0.044, "abbe_number": 18, "onset_of_direct_absorption_at_1_per_μm_eV": 3.15, "onset_above_band_gap_eV": 0.13, "onset_of_direct_absorption_at_10_per_μm_eV": 4.02, "direct_absorption_at_589_nm_per_μm": 0, "efficiency_of_an_ideal_solar_cell_0.5_μm_thick_by_direct_absorption_percent": 2.5}, "ground_state": {"method": "r²SCAN+U", "program": "dft", "energy_above_hull_meV_per_atom": 31, "magnetic_order": "antiferromagnetic"}, "notes_on_the_results": {"notes": ["Every transition is moved up by 1.55 eV, which makes the least direct gap 3.04 eV, as in HSE06. That is also its band gap, to within 0.02 eV.", "The transition across r²SCAN+U's least direct gap is weak: its Kane energy 2|p|²/m is 0.01 eV, as a mean over polarisations (0.00 across c and 0.03 along c). That is summed over the 2 transitions within about 0.03 eV of the lowest. The first transition at that point whose mean Kane energy is 1 eV or more lies 1.76 eV higher.", "Some polarisation reaches 1 per μm at 3.05 eV, and at 3.23 eV all of them do, a spread of 0.18 eV. By axis, it is first reached at 3.23 eV across c and 3.05 eV along c.", "Up to 10 eV, the mean ε₂, smoothed, has 5 peaks, of which the lowest in energy and the most prominent are 0.26 at 3.3 eV, 5.6 at 4.7 eV, 6.0 at 5.3 eV and 7.4 at 6.5 eV.", "Sunlight (AM1.5G) offers 1.8 mA/cm² above the band gap of 3.02 eV, of which a film 500 nm thick on a mirror, with no reflection at its front, absorbs 1.0. With only the radiative loss of a perfect absorber with that gap, a film's efficiency would be 2.5%. That is as uncertain as the absorption near the edge.", "The shift exceeds the gap that it corrects, so the strength of the absorption near the edge is uncertain. Where that absorption is strong, the index is uncertain too, even at long wavelengths. In a magnet one shift for all transitions is crude, and those within an ion's own shell, which colour many such crystals, are missing."]}, "run_times": {"this_property": ["HSE06 single point with band energies (36 atoms, 32 k-points, bands at 4 k-points, spin-polarised): 2.3 min on 32 vCPUs (AMD EPYC).", "r²SCAN+U single point with independent-particle optics, 2 runs (36 atoms, 100 k-points, spin-polarised): 47 s (1 k-point for the optics, 84 empty bands) and 21 min (130 empty bands) on 16 vCPUs (AMD EPYC).", "Together these used 7.2 vCPU-hours."]}}